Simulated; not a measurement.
{"formula": "Y3Mg3RhPd2", "space_group": "P-62m", "property": "Bader charges", "method": {"name": "r²SCAN, with Bader's analysis of the density", "program": "our DFT code", "known_error": "In our tests on over 100 crystals, our DFT code's and VASP's mean charges of an element differed by 0.01 e in the median, and by about 0.3 e at most, in perchlorates, where our DFT code's match a calculation with all the electrons."}, "notes": ["A Bader charge is not an oxidation state: in a salt it's usually smaller, and in an alloy it also counts how the atoms share the space.", "Our own script averages the atoms' charges, and gives any maximum of the density on a bond between two like atoms of a non-metal or metalloid to those atoms.", "Electrons between the atoms, as in an electride, count as an atom's unless the density has a maximum there."], "values": {"mean_charges_e": {"Y": 1.59, "Mg": 1.36, "Rh": -3.6, "Pd": -2.61}, "mean_basin_volumes_Å3": {"Y": 17.2, "Mg": 7.8, "Rh": 43.2, "Pd": 37.0}}, "structure": {"cell": {"a": 7.381, "c": 4.074}, "sites": [["Y", "3f", 0.4062, 0, 0], ["Mg", "3g", 0.7591, 0, 0.5], ["Rh", "1a", 0, 0, 0], ["Pd", "2d", "1/3", "2/3", 0.5]], "relaxed_in": "r²SCAN", "starting_structure": "a calculated one from the Open Quantum Materials Database"}, "ground_state": {"method": "r²SCAN", "program": "our DFT code", "energy_above_hull_meV_per_atom": 9, "magnetic_order": "none"}, "run_times": {"this_property": ["Our DFT code, r²SCAN single point with Bader charges (9 atoms, 588 k-points): 29 s on 4 vCPUs (AMD EPYC)."]}}